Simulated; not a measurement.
{"formula": "AgAlGeO4", "space_group": "I-4", "property": "surface energy and band edges", "of": {"face": "(1 0 0)", "termination": "half a plane of O, with O at 0.53 Å beneath it as cut"}, "method": {"name": "r²SCAN on a slab, with HSE06 for the band edges that are marked so", "program": "dft", "known_error": "In our tests on ten faces, ionisation energies were on average 0.4 eV off in HSE06 and 0.8 in r²SCAN, and up to 1.1 and 1.7 too low (MgO), and seven faces' affinities 0.3 and 0.4 eV off on average, and up to 0.9 and 1.2; the surface energy is untested."}, "notes": ["The cut parts groups that share a corner in the crystal, and leaves the bridging O on only one of them. Such a face may bond again in a way that wasn't found, and lie much lower.", "The band edges are the crystal's own, and leave out the face's states in the gap.", "The cut leaves half of one plane on each side, and a face that ends in a whole plane can have very different values.", "The cut breaks 5.1 Ag–O (2.40 Å) and 5.1 Al–O (1.76 Å) bonds per nm², for the two new faces together.", "The slab is bare and stoichiometric. A learned potential (PET-OMat) chose its cut and starting positions, from which r²SCAN relaxed it, with its middle held. A reconstruction may have been missed.", "The remaining notes are on the crystal's structure and ground state.", "r²SCAN puts Cu's and Ag's filled d levels too high, so such a compound's gap is typically 0.8 to 1.5 eV too narrow, and can close."], "structure": {"cell": {"a": 5.059, "c": 7.82}, "sites": [["Ag", "2a", 0, 0, 0], ["Al", "2b", 0, 0, 0.5], ["Ge", "2c", 0, 0.5, 0.25], ["O", "8g", 0.1417, 0.2533, 0.3764]], "relaxed_in": "r²SCAN", "starting_structure": "a calculated one from the Alexandria database", "slab": {"atoms": 49, "thickness_A": 17.7, "surface_cell": {"a": 5.06, "b": 7.82, "gamma": 90.0}}}, "values": {"surface_energy_J_per_m2": 1.22, "ionisation_energy_eV": 7.79, "electron_affinity_eV": 5.62, "ionisation_energy_hse06_eV": 8.78, "electron_affinity_hse06_eV": 5.32, "gap_at_face_eV": 1.51, "filled_surface_states_above_valence_top_eV": 0.66, "tensile_surface_stress_averaged_over_directions_N_per_m": -0.3, "outer_atoms_move_out_from_slab_middle_A": {"O": -0.05}}, "ground_state": {"method": "r²SCAN", "program": "dft", "energy_above_hull_meV_per_atom": 63, "magnetic_order": "none"}, "run_times": {"this_property": ["The learned potential PET-OMat, first guess at the structure, which DFT may not use (7 atoms): 7 s on 4 vCPUs (AMD EPYC).", "The learned potential PET-OMat, screening and relaxations of candidate slabs, 5 runs (at most 128 atoms): from 1.7 min (1 face) to 10 min (13 faces) on 16 vCPUs (AMD EPYC), summing to 19 min.", "r²SCAN single point, 16 runs: from 10 s (28 atoms, 16 k-points, cell with vacuum) to 3.0 min (77 atoms, 55 k-points, cell with vacuum) on 16 vCPUs, summing to 13 min.", "r²SCAN single point, 10 runs: from 10 s (7 atoms, 120 k-points) to 54 s (35 atoms, 12 k-points, cell with vacuum) on 4 vCPUs (Intel Xeon), summing to 3.7 min.", "r²SCAN relaxation in a fixed cell, 7 runs (cell with vacuum): from 23 s (56 atoms, 9 k-points, 7 steps) to 62 s (42 atoms, 16 k-points, 6 steps) on 16 vCPUs, summing to 4.5 min.", "r²SCAN single point with band energies, 3 runs (cell with vacuum): from 41 s (49 atoms, 12 k-points, bands at 22 k-points) to 2.2 min (42 atoms, 16 k-points, bands at 38 k-points) on 16 vCPUs, summing to 3.9 min.", "r²SCAN single point with band energies, 2 runs (7 atoms, bands at 1 k-point): 8 s (4×4×4 k-mesh) and 11 s (5×5×5 k-mesh) on 4 vCPUs (Intel Xeon).", "HSE06 single point with band energies (7 atoms, 5×5×5 k-mesh, bands at 2 k-points): 16 s on 16 vCPUs (Intel Xeon).", "HSE06 single point, 3 runs (cell with vacuum): from 26 s (28 atoms, 9 k-points) to 45 s (35 atoms, 6 k-points) on 16 vCPUs, summing to 1.7 min.", "Together these used 12 vCPU-hours.", "These runs were for 7 cuts of its faces together."]}}